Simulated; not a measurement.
{"property": "hyperfine couplings of a paramagnetic defect, as ESR and ENDOR would see them", "host": "bixbyite Y₂O₃", "formula": "Y2O3", "defect": "a vacancy of O", "symbol": "v_O", "charge": -1, "spin_S": "1/2", "method": "Every coupling is calculated by DFT, and not measured, in the plane-wave PAW program VASP 6.6.1 (a patched build), with the tensors as in Szász, Hornos, Marsman and Gali (Phys. Rev. B 88, 075202). Each is under its method's name: the screened hybrid HSE06; DD-PBE0, an unscreened hybrid with a share of 1/ε∞ = 0.267 of exact exchange (with ε∞ from r²SCAN in our DFT code); the meta-GGA r²SCAN; or the GGA PBEsol. With less exact exchange a trapped carrier tends to spread further. The cell has 160 sites, on r²SCAN's lattice from our DFT code, with the Γ point alone, a cutoff of 400 eV and the PAW files O and Y_sv. The starting structure and the spin came from an earlier search over sites, shapes and spins, in r²SCAN and HSE06 in our DFT code. HSE06 relaxed it at that spin, aiming at forces under 0.05 eV/Å. Each method was then made self-consistent at that one structure and spin, from HSE06's orbitals. The contact term includes VASP's perturbative term for the core's polarisation at O, which VASP finds with a GGA's potential in every method. It leaves out the frozen core's polarisation at Y. The calculation is scalar-relativistic, with no spin–orbit coupling, and so has no g shift and no orbital term. It has no vibrations either. Nuclear spins, moments and abundances are from EasySpin's table, after Stone (IAEA INDC(NDS)-0658 and 0650).", "lab_check": "Couplings of a host's own d metal, or of a guest like it, with spin in its d shell are hardly checked, and may be as poor as those of other transition metals. For transition-metal guests' own nuclei, the method missed its check against 28 measured couplings: HSE06's median error in a coupling's size was 39%, with 8 within 30%. DD-PBE0's was 39%, r²SCAN's 51% and PBEsol's 48%. Even the 16 d³ and d⁵ ions of V to Fe, which have little orbital moment, were all too small in size in HSE06, by 30 to 57%. The 5 d⁷ and d⁸ ions of Co, Ni and Cu, whose orbital term is left out, were all too large, by 15 to 216%. For nuclei other than transition-metal guests' own, the method passed its check against 73 measured couplings of 45 centres: HSE06's median error in a coupling's size was 7%, with 65 within 30%. DD-PBE0's was 7%, r²SCAN's 10% and PBEsol's 19%. HSE06's median error in 16 measured quadrupole couplings' sizes was 8%, and 58 of 71 centres had the point group of their source's model. Signs weren't checked, and many of the measured values were read from abstracts or from others' tables. Another 8 measured centres have no finished calculation.", "known_error": "In tests in HSE06 on a few centres, the largest coupling of the atom with the most spin changed by up to 7% in a cell twice as large (5 centres, in SiC, AlN, Si₃N₄ and HfO₂), by up to 3% with a higher cutoff and finer grids (9 centres), and by under 1% when relaxed further (10). In the first two of those tests, weaker couplings changed by up to 11% and 6%. All of those were at the Γ point. For five more centres in smaller cells of InGaZnO₄, In₂O₃ and ZnO, three of them at a mean-value point, the higher cutoff and finer grids changed none by over 4%. In narrower gaps the spin reaches further, and the errors are larger: for Se⁺ in Si, in PBEsol, 512 sites on a mesh changed the nearest Si's coupling by about 20%, and a weaker one by over a factor of two. Each PAW file was tested on a few small radicals or free ions, against all-electron X2C in PySCF in the same functional, with the coupling's operator by our own code. Each isotope below has VASP's error in a for the worst test with s-like spin, and for the worst with pure p or d spin, whose a comes from polarisation alone, where there was such a test. Those errors are percentages of the all-electron HSE06 value, and a positive one lies on the side away from zero. With p or d spin, much of r²SCAN's and PBEsol's difference from HSE06 in a is this error in the core's treatment, so b and the atoms' spins compare the functionals more fairly. The field gradients weren't tested in that way. Quadrupole couplings of B, Zn, Ga, Ge and In may be somewhat off. Searching 61 defects again, with three times the random moves, found a lower state at 7 of their 183 stable charges (4%).", "definitions": "Couplings are for H = S·A·I, with the state's whole spin S, and include the sign of the isotope's magnetic moment. The isotropic part a is the contact term. The axial part b is half of the dipolar principal value of largest size, so an axial tensor has a + 2b along its axis and a − b across it. At g = 2, 28.0 MHz splits a line by 1 mT. Vzz is the electric field gradient's principal value of largest size, and η is |Vxx − Vyy|/|Vzz|. In the methods other than HSE06, b and Vzz are from the principal values whose axes lie nearest to HSE06's. An atom's spin is the net spin, in electrons, of all the space that is nearer to it than to any other atom, so a vacancy's is shared among its neighbours. The parts by angular momentum are those within its PAW sphere, which misses much of a diffuse orbital and can take in some of a neighbour's. Places are in Å from the defect's middle. They and the axes are in the Cartesian frame of the primitive cell below. A small v is a vacancy.", "notes": ["Spin lies in the d shell of Y. Except in high-spin d⁵ and octahedral d³, the missing orbital term can change its couplings by up to a factor of three, or even their sign."], "structure_in_HSE06": {"in_words": "A 4-fold site of O is empty.", "atoms_as_element_x_y_z_spin": ["Y -1.19 1.57 1.03 0.26", "Y -0.90 -1.38 -1.63 0.05", "Y 1.50 -1.39 1.10 0.12", "Y 1.50 1.29 -1.28 -0.03", "O 0.44 -2.81 -0.34 -0.01", "O 0.11 2.86 -0.44 0.01", "O 2.84 -0.33 -0.44 0.00", "O 0.46 0.10 -2.87 0.00"]}, "spin_on_all_atoms_by_element": {"HSE06": {"O": 0.37, "Y": 0.63}, "DD-PBE0": {"O": 0.37, "Y": 0.63}, "r²SCAN": {"O": 0.38, "Y": 0.62}, "PBEsol": {"O": 0.35, "Y": 0.65}}, "isotopes": {"⁸⁹Y": {"I": "1/2", "γ/2π_MHz/T": -2.095, "natural_abundance_percent": 100.0, "tests_on_radicals": {"with pure d spin": "none", "with s-like spin": {"all_electron_a_in_HSE06_MHz": -782, "VASP's_error_percent": {"HSE06": 3, "r²SCAN": 4, "PBEsol": 3}}, "VASP's_error_in_b_in_HSE06_percent": 8}}, "¹⁷O": {"I": "5/2", "γ/2π_MHz/T": -5.774, "Q_barn": -0.0256, "natural_abundance_percent": 0.038, "tests_on_radicals": {"with s-like spin": {"all_electron_a_in_HSE06_MHz": -275, "VASP's_error_percent": {"HSE06": 3, "r²SCAN": 15, "PBEsol": 6}}, "with pure p spin": {"all_electron_a_in_HSE06_MHz": -58.8, "VASP's_error_percent": {"HSE06": 5, "r²SCAN": 69, "PBEsol": 19}}, "VASP's_error_in_b_in_HSE06_percent": 2}}}, "about_the_shells": "No symmetry was imposed on the runs. The approximate point group has those of the crystal's operations that keep the nearby atoms within 0.07 Å (0.2 Å in a flexible network, if its bonds match), and the main spins and their couplings within 15%, in HSE06 or on a mesh if one was run. Spins and tensors are averaged over it, since the supercell and its k-point often have less symmetry than the defect. Where they split like nuclei by more than that, the group found is too low. A shell is the nuclei of one element that lie about as far from the defect's middle and whose principal values match within about 5% of the largest, by symmetry or by chance. Its values are their mean, and its place, neighbours and axis are those of one of them. Only the defect's own atoms, those with the most spin and the most strongly coupled are given, and none that lies nearly as close to the defect's image in the next cell. The values are for one frozen structure, whose spin can be gathered on fewer atoms than ESR finds. A real centre that hops or tunnels between like distortions shows their average, and one on another of the host's sites may differ.", "approximate_point_group": "C1", "shells": [{"nucleus": "⁸⁹Y", "count": 1, "place_Å": "1.50 -1.39 1.10", "from_the_nearest_atom_with_the_most_spin_Å": 4.0, "neighbours": "5 O at 2.28 to 2.30 Å", "spin_on_each_atom": {"HSE06": 0.117, "DD-PBE0": 0.116, "r²SCAN": 0.126, "PBEsol": 0.117}, "spin_in_its_sphere_in_HSE06": {"s": 0.011, "p": 0.016, "d": 0.045}, "isotropic_a_MHz": {"HSE06": -50.1, "DD-PBE0": -50.8, "r²SCAN": -52.1, "PBEsol": -41.8}, "axial_b_MHz": {"HSE06": -2.53, "DD-PBE0": -2.57, "r²SCAN": -2.75, "PBEsol": -2.47}, "principal_values_in_HSE06_MHz": [-55.2, -48.8, -46.5], "axis_of_b_in_HSE06": "-0.62 0.77 0.15"}, {"nucleus": "⁸⁹Y", "count": 1, "role": "the one with the most spin in HSE06", "place_Å": "-1.19 1.57 1.03", "neighbours": "5 O at 2.25 to 2.37 Å", "spin_on_each_atom": {"HSE06": 0.263, "DD-PBE0": 0.263, "r²SCAN": 0.27, "PBEsol": 0.234}, "spin_in_its_sphere_in_HSE06": {"s": 0.007, "p": 0.04, "d": 0.122, "f": 0.002}, "isotropic_a_MHz": {"HSE06": -26.9, "DD-PBE0": -27.0, "r²SCAN": -33.8, "PBEsol": -15.5}, "axial_b_MHz": {"HSE06": -3.81, "DD-PBE0": -3.88, "r²SCAN": -3.64, "PBEsol": -3.66}, "principal_values_in_HSE06_MHz": [-34.5, -26.8, -19.4]}, {"nucleus": "⁸⁹Y", "count": 1, "place_Å": "1.50 1.29 -1.28", "from_the_nearest_atom_with_the_most_spin_Å": 3.55, "neighbours": "5 O at 2.23 to 2.33 Å", "spin_on_each_atom": {"HSE06": -0.026, "DD-PBE0": -0.027, "r²SCAN": -0.037, "PBEsol": 0.005}, "spin_in_its_sphere_in_HSE06": {"s": -0.003, "p": -0.009, "d": -0.007}, "isotropic_a_MHz": {"HSE06": 15.6, "DD-PBE0": 16.2, "r²SCAN": 19.0, "PBEsol": 7.42}, "axial_b_MHz": {"HSE06": 1.75, "DD-PBE0": 1.81, "r²SCAN": 2.19, "PBEsol": 0.9}, "principal_values_in_HSE06_MHz": [19.1, 14.5, 13.3], "axis_of_b_in_HSE06": "0.69 0.62 -0.36"}, {"nucleus": "¹⁷O", "count": 1, "place_Å": "-2.43 -0.38 -2.88", "from_the_nearest_atom_with_the_most_spin_Å": 4.54, "neighbours": "4 Y at 2.21 to 2.29 Å", "spin_on_each_atom": {"HSE06": 0.05, "DD-PBE0": 0.051, "r²SCAN": 0.048, "PBEsol": 0.041}, "spin_in_its_sphere_in_HSE06": {"s": 0.001, "p": 0.009}, "isotropic_a_MHz": {"HSE06": -10.3, "DD-PBE0": -10.7, "r²SCAN": -11.6, "PBEsol": -6.33}, "core's_part_of_a_in_HSE06_MHz": 1.49, "axial_b_MHz": {"HSE06": -2.46, "DD-PBE0": -2.54, "r²SCAN": -2.81, "PBEsol": -2.06}, "principal_values_in_HSE06_MHz": [-15.2, -7.92, -7.71], "axis_of_b_in_HSE06": "0.25 0.30 0.92", "quadrupole_coupling_eQVzz/h_MHz": {"HSE06": 1.08, "DD-PBE0": 1.1, "r²SCAN": 1.14, "PBEsol": 1.05}, "η_in_HSE06": 0.97}, {"nucleus": "⁸⁹Y", "count": 1, "place_Å": "-3.73 1.23 -1.91", "from_the_nearest_atom_with_the_most_spin_Å": 3.9, "neighbours": "6 O at 2.24 to 2.38 Å", "spin_on_each_atom": {"HSE06": 0.088, "DD-PBE0": 0.088, "r²SCAN": 0.085, "PBEsol": 0.079}, "spin_in_its_sphere_in_HSE06": {"s": 0.003, "p": 0.013, "d": 0.043, "f": 0.003}, "isotropic_a_MHz": {"HSE06": -10.7, "DD-PBE0": -10.9, "r²SCAN": -8.32, "PBEsol": -9.41}, "axial_b_MHz": {"HSE06": -1.75, "DD-PBE0": -1.77, "r²SCAN": -1.88, "PBEsol": -1.58}, "principal_values_in_HSE06_MHz": [-14.2, -9.45, -8.47], "axis_of_b_in_HSE06": "0.72 -0.55 0.43"}, {"nucleus": "⁸⁹Y", "count": 1, "place_Å": "-3.74 -1.31 0.98", "from_the_nearest_atom_with_the_most_spin_Å": 3.85, "neighbours": "6 O at 2.25 to 2.34 Å", "spin_on_each_atom": {"HSE06": 0.075, "DD-PBE0": 0.075, "r²SCAN": 0.076, "PBEsol": 0.073}, "spin_in_its_sphere_in_HSE06": {"s": 0.003, "p": 0.007, "d": 0.042, "f": 0.002}, "isotropic_a_MHz": {"HSE06": -11.6, "DD-PBE0": -11.7, "r²SCAN": -9.66, "PBEsol": -11.6}, "axial_b_MHz": {"HSE06": -0.8, "DD-PBE0": -0.81, "r²SCAN": -0.78, "PBEsol": -0.75}, "principal_values_in_HSE06_MHz": [-13.2, -11.0, -10.6], "axis_of_b_in_HSE06": "-0.59 -0.46 0.66"}, {"nucleus": "¹⁷O", "count": 1, "place_Å": "2.61 0.11 2.45", "from_the_nearest_atom_with_the_most_spin_Å": 4.32, "neighbours": "4 Y at 2.24 to 2.30 Å", "spin_on_each_atom": {"HSE06": 0.036, "DD-PBE0": 0.036, "r²SCAN": 0.038, "PBEsol": 0.032}, "spin_in_its_sphere_in_HSE06": {"s": 0.001, "p": 0.007}, "isotropic_a_MHz": {"HSE06": -9.61, "DD-PBE0": -9.91, "r²SCAN": -11.3, "PBEsol": -6.54}, "core's_part_of_a_in_HSE06_MHz": 1.12, "axial_b_MHz": {"HSE06": -1.79, "DD-PBE0": -1.84, "r²SCAN": -2.21, "PBEsol": -1.54}, "principal_values_in_HSE06_MHz": [-13.2, -7.95, -7.69], "axis_of_b_in_HSE06": "0.92 -0.31 0.24", "quadrupole_coupling_eQVzz/h_MHz": {"HSE06": -0.83, "DD-PBE0": -0.85, "r²SCAN": -0.91, "PBEsol": -0.76}, "η_in_HSE06": 0.7}, {"nucleus": "¹⁷O", "count": 1, "place_Å": "-2.82 2.53 -0.33", "from_the_nearest_atom_with_the_most_spin_Å": 2.33, "neighbours": "4 Y at 2.21 to 2.33 Å", "spin_on_each_atom": {"HSE06": 0.055, "DD-PBE0": 0.055, "r²SCAN": 0.055, "PBEsol": 0.046}, "spin_in_its_sphere_in_HSE06": {"s": 0.001, "p": 0.009}, "isotropic_a_MHz": {"HSE06": -7.12, "DD-PBE0": -7.43, "r²SCAN": -10.6, "PBEsol": -3.18}, "core's_part_of_a_in_HSE06_MHz": 1.6, "axial_b_MHz": {"HSE06": -2.59, "DD-PBE0": -2.66, "r²SCAN": -2.82, "PBEsol": -2.3}, "principal_values_in_HSE06_MHz": [-12.3, -4.68, -4.39], "axis_of_b_in_HSE06": "-0.22 0.85 0.47", "quadrupole_coupling_eQVzz/h_MHz": {"HSE06": -1.01, "DD-PBE0": -1.02, "r²SCAN": -1.06, "PBEsol": -1.03}, "η_in_HSE06": 0.89}], "agreement_between_methods": {"about": "Each is against HSE06. The overlap is 1 − Σ|s − s′|/Σ(|s| + |s′|) over all atoms, and is 1 where their spins are the same. The counts and the mean are over the shells above that have a principal value of 5 MHz or more in HSE06, and the mean is of the changes' sizes, in the principal value whose axis lies nearest to that of HSE06's largest. DD-PBE0 has nearly HSE06's share of exact exchange in this host, so their agreement is little test.", "DD-PBE0": {"overlap_of_the_atoms'_spins": 0.99, "shells_with_the_same_sign_of_a": "8 of 8", "same_strongest_shell": true, "mean_change_in_the_largest_principal_value_percent": 2}, "r²SCAN": {"overlap_of_the_atoms'_spins": 0.96, "shells_with_the_same_sign_of_a": "8 of 8", "same_strongest_shell": true, "mean_change_in_the_largest_principal_value_percent": 17}, "PBEsol": {"overlap_of_the_atoms'_spins": 0.91, "shells_with_the_same_sign_of_a": "8 of 8", "same_strongest_shell": true, "mean_change_in_the_largest_principal_value_percent": 26}}, "host_crystal": {"space_group": "Ia-3", "primitive_cell_Å": ["5.3045 5.3045 5.3045", "5.3045 -5.3045 -5.3045", "-5.3045 5.3045 -5.3045"], "supercell_matrix": [[-1, 1, 0], [0, -1, 1], [1, 2, 1]], "nearest_image_Å": 15}, "run_times": ["a rough start in PBEsol or PBEsol+U, an HSE06 relaxation, and the couplings in HSE06 and then in the three other methods, in VASP (159 atoms): 4,502 s on 32 vCPUs (AMD EPYC)."]}